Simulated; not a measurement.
{"formula": "Co2CrGe", "space_group": "Fm-3m", "property": "magnetic ground state among collinear orders", "method": {"name": "r²SCAN", "program": "dft", "known_error": "On metals of V to Ni other than oxides and halides in our tests, it told rightly whether a magnet has a net moment or is an antiferromagnet in 82 of 96, made strong magnets' net moments 14% too large on average, and gave moments to 13 of 22 that have no magnetic order. Its competing phases and elements may have used one too. Put on one zero, their energies agreed within 0.13 meV per atom in nine of ten, but about one magnetic run in fifty ended in another state."}, "notes": ["The moments are spins alone, and a site's is that within a sphere whose radius is about 0.4 of its atom's shortest bond.", "The polarisation is averaged over about 0.1 eV.", "Moments that are too large can reverse the polarisation's sign, as they do in iron.", "In our tests r²SCAN made most magnetic metals' net moments too large, a few by over half. A weak moment can be several times too large, and even a large one may not be real."], "caution": "Some of these results are doubtful; see the notes after them.", "values": {"magnetic_order": "ferromagnetic", "kind_of_order_is_decided_in_this_method": true, "net_moment_μB_per_formula_unit": 4.0, "magnetisation_T": 1.01, "site_moments_μB": {"Co": 0.98, "Cr": 2.16, "Ge": -0.04}, "spin_polarisation_at_fermi_level_percent": 98, "list_of_orders": [{"order": "parallel spins", "energy_meV_per_magnetic_atom": 0}, {"order": "spins opposed in 1/4 of the Co–Cr pairs at 2.46 Å and 1/3 of the Co–Co pairs at 2.84 Å", "energy_meV_per_magnetic_atom": 95}, {"order": "spins opposed in 1/4 of the Co–Cr pairs at 2.46 Å and half of the Co–Co pairs at 2.84 Å", "energy_meV_per_magnetic_atom": 107}, {"order": "Co opposed to Cr (spins opposed in all of the Co–Cr pairs at 2.46 Å and none of the Co–Co pairs at 2.84 Å) (1.3 μB on Co)", "energy_meV_per_magnetic_atom": 185}]}, "structure": {"cell": {"a": 5.688}, "sites": [["Co", "8c", 0.25, 0.25, 0.25], ["Cr", "4a", 0, 0, 0], ["Ge", "4b", 0.5, 0.5, 0.5]], "relaxed_in": "r²SCAN", "starting_structure": "a calculated one from the Open Quantum Materials Database"}, "ground_state": {"method": "r²SCAN", "program": "dft", "energy_above_hull_meV_per_atom": 0}, "notes_on_the_results": {"notes": ["By their coarse meshes of k-points, the list's energies can be several meV off.", "This is the lowest state found from nine collinear starts. The list's distances and energies, per Co or Cr atom, are from rougher runs with fewer k-points, on the structure relaxed from parallel spins. With the two compared states relaxed and with the full k-points, the best other state lies 96 meV per Co or Cr atom higher. The list leaves out further states, from +139 up.", "The minority spin has a gap of 1.35 eV, with the Fermi level within 0.05 eV of its lower edge."]}}